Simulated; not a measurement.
{"formula": "CuInGeSe4", "space_group": "I-4", "property": "point defect", "of": {"defect": "Sn on In's site"}, "method": {"name": "r²SCAN+rVV10 supercell at one k-point, searched from several starting structures in PBEsol, corrected for its size, and set against HSE06's band edges", "program": "VASP 6.6.1, with our DFT code for the band edges and the permittivity, and pydefect 0.10.1 for the correction", "known_error": "Twenty donors' levels were 0.15 eV from measured ones on average, but the seven deeper than 0.1 eV were 0.4 off and the worst 1.4; formation energies were 0.5 eV off for Schottky and Frenkel pairs, nearly all in halides, and a like calculation of neutral oxygen vacancies was 0.8 eV off."}, "notes": ["Charges from +1 to −1 were calculated, in a supercell of 56 atoms whose images lie 11.5 Å apart. There, at one mean-value k-point, away from Γ, VASP relaxed nine defect structures with PBEsol, and then, with r²SCAN+rVV10, the best at each charge that the defect held. A relaxation stops, often at its first step in the second functional, once it is predicted to gain under 4 meV more in the first or 8 meV in the second, and that gain is counted. One that runs out of steps may have up to 50 meV left. The size correction (after Kumagai and Oba) uses a static permittivity of 10.7 to 11.8 by axis.", "The remaining notes are on the crystal's structure and ground state.", "r²SCAN+rVV10 puts Cu's and Ag's filled d levels too high, so such a compound's gap is typically 0.6 to 1.1 eV too narrow, and can close."], "caution": "Some of these results are doubtful; see the notes after them.", "values": {"host_band_gap_eV": 1.74, "stable_charges": [1, 0, -1], "transition_levels": [{"charges": "+1/0", "above_valence_band_eV": 1.28, "below_conduction_band_eV": 0.46}, {"charges": "0/-1", "above_valence_band_eV": 1.45, "below_conduction_band_eV": 0.28}], "formation_energy_with_fermi_level_at_valence_band_top_eV": {"+1": -0.26, "0": 1.02, "-1": 2.47}, "formation_energy_with_fermi_level_in_mid_gap_eV": 0.61, "growth_for_these_energies": {"favours_the_defect": "most", "chemical_potentials_from_elements_at_0_K_eV": {"Sn": -1.03, "In": -1.47}, "in_equilibrium_with": ["solid Cu₃GeSe₄ from OQMD", "solid InGeSe₃ from OQMD", "solid SnSe₂ from the Materials Project"]}, "unpaired_electrons": {"+1": 0, "0": 1, "-1": 0}, "capture_of_a_carrier": {"charge_before": 0, "captures": "hole", "zero_phonon_line_eV": 1.28, "relaxation_energy_eV": 0.34, "mean_phonon_energy_meV": 19, "huang_rhys_factor": 17.7, "classical_barrier_to_nonradiative_capture_eV": 0.65, "emission_peak_if_radiative_eV": 0.94, "emission_width_at_300_K_eV": 0.32}}, "structure": {"cell": {"a": 5.744, "c": 10.655}, "sites": [["Cu", "2a", 0, 0, 0], ["In", "2b", 0, 0, 0.5], ["Ge", "2c", 0, 0.5, 0.25], ["Se", "8g", 0.2372, 0.232, 0.137]], "relaxed_in": "r²SCAN+rVV10", "starting_structure": "a calculated one from the Materials Project"}, "ground_state": {"method": "r²SCAN+rVV10", "program": "our DFT code", "energy_above_hull_meV_per_atom": 0, "magnetic_order": "none"}, "notes_on_the_results": {"notes": ["Aligned by the mean electrostatic potential, HSE06's valence-band top lies 0.46 eV below r²SCAN+rVV10's, and its conduction-band bottom 0.23 eV above r²SCAN+rVV10's, whose gap is 1.05 eV with the supercell's settings. Unless it is said below, a deep level stays put while those edges move, so its depth changes by that edge's shift.", "At a charge of +1, it has 4 Se at 2.58 Å, where In had 4 Se at 2.60 Å. At a charge of 0, with one unpaired electron and 79% of the atoms' spin on one Sn and four Se, it has 4 Se at 2.70 to 2.74 Å, where In had 4 Se at 2.60 Å. At a charge of −1, it has 4 Se at 2.78 to 2.85 Å, where In had 4 Se at 2.60 Å, and lies 0.6 Å off the site.", "At a charge of 0 the defect can capture a hole from the valence-band top, which frees 1.28 eV. The atoms then move, by 4.0 amu^½ Å in mass-weighted distance, and give 0.34 eV to phonons, so the emission peaks at 0.94 eV. Of that relaxation, 0.02 eV is the correction for the cell's size, mostly for the ions' polarisation beyond it. The motion and its forces are only those within the cell. By the forces that set off that motion, the phonons' mean energy is 19 meV, and so the Huang–Rhys factor is 18. That makes the band 0.19 eV wide at half its height in the cold, and 0.32 eV at 300 K. The two states' parabolas cross 0.65 eV up, which is the classical barrier to capture without light. Any error in HSE06's gap passes into these energies. Stiff modes rule the phonons' mean energy, so the Huang–Rhys factor is a lower bound. In our tests in GaN, this method's emission peaks were 0.15 to 0.9 eV too low.", "With the Fermi level less than 0.26 eV above the valence-band top its energy is below zero, so it would form until it had pushed the Fermi level back.", "The charge 0 is stable by only 0.09 eV, which is within this method's error, so it may not be stable at all. Only the nearest neighbours are listed, so longer bonds may be left out.", "Another form of this crystal is 2 meV per atom lower, so this one may be unstable to a distortion that this supercell can't hold."]}, "run_times": {"this_property": ["Our DFT code, r²SCAN single point, 2 runs (7 atoms): 8 s (4×4×4 k-mesh) and 12 s (245 k-points) on 4 vCPUs (AMD EPYC).", "Our DFT code, r²SCAN single point with band energies, 3 runs (7 atoms): from 7 s (4×4×4 k-mesh, bands at 3 k-points) to 14 s (4×4×4 k-mesh, bands at 62 k-points) on 4 vCPUs (AMD EPYC), summing to 28 s.", "Our DFT code, HSE06 single point with band energies (7 atoms, 5×5×5 k-mesh, bands at 2 k-points): 84 s on 16 vCPUs (AMD EPYC).", "Our DFT code, r²SCAN DFPT Γ-point phonons, permittivity and Born charges with their ground state (7 atoms, 128 k-points, 9×9×9 k-mesh for the density and further k-points of its own for the field's response): 6.8 min on 4 vCPUs (Intel Xeon 6975P-C).", "pydefect, finite-size charge corrections, 10 runs: 2 to 3 s each on 4 vCPUs (AMD EPYC), summing to 23 s.", "Its runs, timed or not, include those on the perfect crystal, and any on an element, but not those behind its hull of competing phases."]}}